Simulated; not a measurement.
{"formula": "BiSbTe3", "space_group": "P2/m", "property": "point defect", "of": {"defect": "La on Bi's site"}, "method": {"name": "r²SCAN+rVV10 supercell at one k-point, searched from several starting structures in PBEsol, corrected for its size, and set against HSE06's band edges, with the energies of the states that are stable or nearly so from a larger supercell of 100 atoms", "program": "VASP 6.6.1, with our DFT code for the band edges and the permittivity, and pydefect 0.10.1 for the correction", "known_error": "This sort of defect wasn't checked systematically, but donors' levels deeper than 0.1 eV were 0.4 eV from measured ones on average, and anion vacancies' 0.6 eV; formation energies were 0.5 eV off for Schottky and Frenkel pairs, nearly all in halides, and a like calculation of neutral oxygen vacancies was 0.8 eV off; those tests had no larger supercell. This method failed a later check on impurities in Ge, which was that check's only host with a gap under 1 eV. It missed 7 of 21 measured levels, and we allowed at most a fifth. With each missed one put at a band edge, it was off by 24% of the gap on average, and a guess of mid-gap by 23%. That leaves out 9 more, which it hadn't settled or hadn't been run for."}, "notes": ["Where La has a partly filled d or f shell, its levels are less sure, since r²SCAN misplaces such a shell.", "An electron that might trap itself beside it wasn't sought. Only the nearest neighbours are listed, so longer bonds may be left out.", "The remaining notes are on the crystal's structure and ground state.", "The ground state's two gaps alone don't show whether spin–orbit coupling has inverted the bands.", "Without spin–orbit coupling, the gap in r²SCAN+rVV10 of a compound of Pb, Bi or Po can be far wider than the real one, as it is in PbTe and Bi₂Te₃.", "With spin–orbit coupling a gap in r²SCAN+rVV10 is usually too narrow, unless the bands are inverted, so it needn't be nearer the real one than the gap without."], "caution": "Some of these results are doubtful; see the notes after them.", "structure": {"cell": {"a": 7.521, "b": 4.338, "c": 10.715, "beta": 103.49}, "sites": [["Bi", "2m", 0.3964, 0, 0.1946], ["Sb", "2n", 0.1015, 0.5, 0.8087], ["Te", "1a", 0, 0, 0], ["Te", "1e", 0.5, 0.5, 0], ["Te", "2m", 0.207, 0, 0.6467], ["Te", "2n", 0.2762, 0.5, 0.3593]], "relaxed_in": "r²SCAN+rVV10", "starting_structure": "an ordered model of a disordered alloy, made by putting other elements into a structure from the Materials Project or the Crystallography Open Database and relaxing it with the learned potential PET-OMat"}, "values": {"host_band_gap_eV": 0.63, "stable_charges": [0], "transition_levels": [], "formation_energy_with_fermi_level_at_valence_band_top_eV": {"0": 0.73}, "formation_energy_with_fermi_level_in_mid_gap_eV": 0.73, "growth_for_these_energies": {"favours_the_defect": "most", "chemical_potentials_from_elements_at_0_K_eV": {"La": -4.48, "Bi": -0.34}, "in_equilibrium_with": ["elemental Sb", "solid Bi₂Te₃ from the Materials Project", "solid BiSb₃Te₆ from the Materials Project", "solid LaTe₂ from the Materials Project"]}}, "ground_state": {"method": "r²SCAN+rVV10", "program": "our DFT code", "energy_above_hull_meV_per_atom": 0, "magnetic_order": "none"}, "notes_on_the_results": {"notes": ["Charges from +2 to −2 were calculated, in a supercell of 50 atoms whose images lie 11.5 Å apart. There, at one mean-value k-point, away from Γ, VASP relaxed 33 defect structures with PBEsol, and then, with r²SCAN+rVV10, the best at each charge that the defect held. A relaxation stops, often at its first step in the second functional, once it is predicted to gain under 4 meV more in the first or 8 meV in the second, and that gain is counted. One that runs out of steps may have up to 50 meV left. The size correction (after Kumagai and Oba) uses a static permittivity of 23 to 154 by axis, from our DFT code's perturbation theory with r²SCAN. That functional gives this crystal a direct gap of only 0.49 eV, so the permittivity is a rough one, from a coarse k-mesh that avoids the points of high symmetry.", "Aligned by the mean electrostatic potential, HSE06's valence-band top lies 0.14 eV below r²SCAN+rVV10's, and its conduction-band bottom 0.04 eV above r²SCAN+rVV10's, whose gap is 0.46 eV with the supercell's settings. These values leave out spin–orbit coupling, which narrows the ground state's gap by 0.37 eV. Unless it is said below, a deep level stays put while those edges move, so its depth changes by that edge's shift.", "With r²SCAN+rVV10, VASP also relaxed the states that are stable or nearly so in a larger supercell, of 100 atoms whose images lie 15.1 Å apart, and corrected them likewise. That changed their energies by +0.06 eV at 0. The results include those changes, while the structures and any other state's energy are the first cell's. Counting from the valence-band top, the first cell alone gave no level in the gap.", "The defect is neutral at every Fermi level, with no level in the gap.", "At a charge of 0, it has 6 Te at 3.17 to 3.21 Å, where Bi had 6 Te at 3.06 to 3.23 Å.", "With the Fermi level at the valence-band top, the formation energy is 2.02 eV at a charge of +2. By these runs that charge is never stable, and in a larger cell the defect may not keep it.", "The functionals r²SCAN+rVV10, HSE06 and DD-RSH-CAM agree that this defect stays neutral, with no donor or acceptor level. These results aren't independent: each hybrid starts from r²SCAN+rVV10's structures and spins and tries no other charge, and r²SCAN+rVV10 takes HSE06's band edges."]}, "run_times": {"this_property": ["Our DFT code, r²SCAN single point, 2 runs (10 atoms): 9 s (30 k-points) and 19 s (120 k-points) on 4 vCPUs (AMD EPYC).", "Our DFT code, r²SCAN single point with band energies (10 atoms, 72 k-points, bands at 124 k-points): 15 s on 16 vCPUs (AMD EPYC).", "Our DFT code, r²SCAN single point with band energies, 3 runs (10 atoms): from 14 s (70 k-points, bands at 4 k-points) to 20 s (72 k-points, bands at 33 k-points) on 4 vCPUs (AMD EPYC), summing to 49 s.", "Our DFT code, HSE06 single point with band energies (10 atoms, 50 k-points, bands at 7 k-points): 4.8 min on 16 vCPUs (AMD EPYC).", "Our DFT code, r²SCAN DFPT permittivity and Born charges with their ground state (10 atoms, 30 k-points): 2.0 min on 16 vCPUs (AMD EPYC).", "Our DFT code, r²SCAN DFPT Γ-point phonons with their ground state (10 atoms, 30 k-points): 6.3 min on 16 vCPUs (AMD EPYC).", "pydefect, finite-size charge corrections, 31 runs: 2 to 5 s each on 4 vCPUs (AMD EPYC), summing to 92 s.", "Its runs, timed or not, include those on the perfect crystal, and any on an element, but not those behind its hull of competing phases."]}}